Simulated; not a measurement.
{"formula": "AgBiVO5", "space_group": "P-1", "property": "magnetic ground state among collinear orders", "method": {"name": "r²SCAN", "program": "dft", "known_error": "On insulators without a U in our tests, it told rightly whether a magnet has a net moment or is an antiferromagnet in 124 of 135, missed measured ordered moments by 0.4 μB on average, and gave an order to 9 of 22 that really have none. Its competing phases and elements may have used any of our builds. Put on one zero, their energies agreed within 0.13 meV per atom in nine of ten, but about one magnetic run in fifty ended in another state."}, "notes": ["The moments are spins alone, and a site's is that within a sphere whose radius is about 0.4 of its atom's shortest bond.", "A label such as O1 counts that element's sites, in the structure's order.", "The values with spin–orbit coupling rest on a further run, with no atom moved and the spins started along c. All the others leave it out."], "caution": "Some of these results are doubtful; see the notes after them.", "values": {"magnetic_order": "antiferromagnetic", "kind_of_order_is_decided_in_this_method": true, "net_moment_μB_per_formula_unit": 0.0, "site_moments_μB": {"Ag": [0.41, -0.41], "O1": [0.07, -0.07], "O3": [0.1, -0.1], "O4": [0.08, -0.08], "O5": [0.08, -0.08]}, "with_spin_orbit": {"sizes_of_spin_moments_μB": {"Ag": 0.41}}, "without_it_on_the_same_k_points": {"sizes_of_spin_moments_μB": {"Ag": 0.41}}, "list_of_orders": [{"order": "the ground state's order (spins opposed in all of the Ag–Ag pairs at 3.52 Å, none at 4.72 Å and none at 5.01 Å)", "energy_meV_per_magnetic_atom": -37}, {"order": "spins opposed in none of the Ag–Ag pairs at 3.52 Å, all at 4.72 Å and none at 5.01 Å", "energy_meV_per_magnetic_atom": -36}, {"order": "spins opposed in none of the Ag–Ag pairs at 3.52 Å, none at 4.72 Å and half at 5.01 Å", "energy_meV_per_magnetic_atom": -36}, {"order": "spins opposed in all of the Ag–Ag pairs at 3.52 Å, all at 4.72 Å and all at 5.01 Å", "energy_meV_per_magnetic_atom": -36}, {"order": "parallel spins", "energy_meV_per_magnetic_atom": 0}]}, "structure": {"cell": {"a": 5.496, "b": 6.958, "c": 7.067, "alpha": 103.74, "beta": 113.06, "gamma": 98.73}, "sites": [["Ag", "2i", 0.188, 0.1431, 0.2754], ["Bi", "2i", 0.4087, 0.7455, 0.9878], ["V", "2i", 0.1529, 0.674, 0.3701], ["O", "2i", 0.0741, 0.4194, 0.2075], ["O", "2i", 0.1386, 0.2872, 0.6375], ["O", "2i", 0.2393, 0.9847, 0.9055], ["O", "2i", 0.2858, 0.8436, 0.2625], ["O", "2i", 0.3917, 0.7112, 0.6324]], "relaxed_in": "r²SCAN", "starting_structure": "a calculated one from the Open Quantum Materials Database"}, "ground_state": {"method": "r²SCAN", "program": "dft", "energy_above_hull_meV_per_atom": 56}, "notes_on_the_results": {"notes": ["By their coarse meshes of k-points, the list's energies can be several meV off.", "Spins are opposed in all of the Ag–Ag pairs at 3.49 Å and in none at 4.73 Å. The spins form (001) layers 2.8 to 3.4 Å apart, two up and two down.", "This is the lowest state found from 17 collinear starts. The list's distances and energies, per Ag, are from rougher runs with fewer k-points, on the structure relaxed from parallel spins. With the two compared states relaxed and with the full k-points, this state lies 42 meV per Ag below parallel spins. The list leaves out further states, from −36 up.", "The ground state's band edges weren't searched for again with spin–orbit coupling, so its gap with that may be too wide.", "Without a U, the gap in r²SCAN of a compound with moments on an open d shell can be several times too narrow."]}}